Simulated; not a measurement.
{"formula": "Ba2Cu12Zn5", "space_group": "R-3m", "property": "relaxed structure and formation energy", "method": {"name": "r²SCAN", "program": "dft", "known_error": "On alloys and other crystals with few anions or none in our tests, it missed measured formation enthalpies by 0.05 eV per atom and volumes by 1.5% on average. Its competing phases and elements may have used any of our builds. Put on one zero, their energies agreed within 0.13 meV per atom in nine of ten, but about one magnetic run in fifty ended in another state."}, "notes": ["A learned potential took the relaxation's first steps, and DFT finished it. No distortion of lower symmetry was looked for, except any that an order of spins or orbitals brings, so the crystal may be unstable against one.", "The hull is built from a list of measured and predicted phases of these elements, in the same method. Most of those were relaxed by a learned potential and then loosely by DFT, which in a few left the potential's cell as it was.", "In our tests the cohesive energies of 22 transition metals missed by 0.4 eV per atom on average, and a compound carries its elements' errors in proportion.", "The states at the Fermi level are averaged over about 0.1 eV.", "A label such as Cu1 counts that element's sites, in the structure's order.", "The formation energy is relative to bcc Ba, fcc Cu and hcp Zn.", "Our list of phases has no other structure of this formula, so none was compared."], "structure": {"cell": {"a": 8.94, "c": 12.733}, "sites": [["Ba", "6c", 0, 0, 0.3585], ["Cu", "18f", 0.2834, 0, 0], ["Cu", "18h", 0.1569, 0.8431, 0.1753], ["Zn", "6c", 0, 0, 0.0977], ["Zn", "9d", 0.5, 0, 0.5]], "relaxed_in": "r²SCAN", "before_relaxation": {"source": "a guess, made by putting other elements into a known structure and scaling its cell", "space_group": "R-3m", "cell": {"a": 8.933, "c": 13.003}, "sites": [["Ba", "6c", 0, 0, 0.3497], ["Cu", "18f", 0.3005, 0, 0], ["Cu", "18h", 0.1659, 0.8341, 0.1788], ["Zn", "6c", 0, 0, 0.1], ["Zn", "9d", 0.5, 0, 0.5]]}}, "values": {"formation_energy_eV_per_atom": -0.005, "energy_above_hull_meV_per_atom": 98, "cohesive_energy_eV_per_atom": 3.07, "band_gap_eV": 0.0, "states_at_fermi_level_per_eV_per_atom": 0.48, "unenhanced_sommerfeld_coefficient_mJ_per_K2_per_mol_of_atoms": 1.13, "density_g_per_cm3": 7.71, "volume_Å3_per_atom": 15.46, "magnetic_order": "none", "dimensions_of_bonding": 3, "is_polar": false, "nearest_neighbours_Å": {"Zn–Zn": 2.49, "Cu–Zn": 2.5, "Ba–Cu": 3.21}, "neighbours": {"Ba": "15 Cu at 3.21 to 3.37 Å, 4 Zn (1 at 3.32 and 3 at 3.55 Å) and 1 Ba at 3.60 Å", "Cu1": "4 Zn (2 at 2.50 and 2 at 2.82 Å), 6 Cu (2 at 2.53, 2 at 2.58 and 2 at 2.80 Å) and 2 Ba at 3.24 Å [distorted icosahedron]", "Cu2": "3 Zn (2 at 2.51 and 1 at 2.62 Å), 6 Cu (2 at 2.58, 2 at 2.74 and 2 at 2.80 Å) and 3 Ba (1 at 3.21, 1 at 3.33 and 1 at 3.37 Å) [distorted icosahedron]", "Zn1": "4 Zn (1 at 2.49 and 3 at 2.73 Å), 9 Cu (3 at 2.62 and 6 at 2.82 Å) and 1 Ba at 3.32 Å", "Zn2": "8 Cu (4 at 2.50 and 4 at 2.51 Å), 2 Zn at 2.73 Å and 2 Ba at 3.55 Å [icosahedron]"}, "lowest_mixture_of_other_formulas": [{"formula": "BaCu2Zn3", "space_group": "Cmcm", "share_of_atoms": 0.474, "formation_energy_eV_per_atom": -0.19, "structure_is_from": "Alexandria"}, {"formula": "Cu", "share_of_atoms": 0.421}, {"formula": "BaCu2Zn", "space_group": "R-3m", "share_of_atoms": 0.105, "formation_energy_eV_per_atom": -0.129, "structure_is_from": "Alexandria"}], "energy_above_that_mixture_meV_per_atom": 98}, "notes_on_the_results": {"notes": ["No lower state came from starting with parallel spins."]}, "run_times": {"relaxation_and_ground_state": ["The learned potential PET-MAD, first guess at the structure, which DFT may not use (19 atoms): 11 s on 4 vCPUs (AMD EPYC).", "r²SCAN single point, 2 runs (19 atoms): 26 s (32 k-points, spin-polarised) and 30 s (112 k-points, light settings) on 4 vCPUs (Intel Xeon).", "r²SCAN single point, 3 runs (19 atoms): from 15 s to 23 s (both of those: 112 k-points, spin-polarised, light settings) on 16 vCPUs (Intel Xeon), summing to 57 s.", "r²SCAN relaxation, 2 runs (19 atoms): 26 s (175 k-points, 5 steps) and 51 s (400 k-points, 4 steps) on 16 vCPUs (Intel Xeon).", "r²SCAN single point with band energies (19 atoms, 175 k-points, bands at 98 k-points): 44 s on 16 vCPUs (Intel Xeon).", "Together these used 52 vCPU-minutes."]}}